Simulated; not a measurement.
{"formula": "Ni2CuSi4", "space_group": "R-3m", "property": "orbital make-up of the electronic states", "method": {"name": "r²SCAN, with Löwdin's projections of the states", "program": "our DFT code", "known_error": "In our tests on 61 crystals, our DFT code and VASP agreed within 0.05 eV on a centre and 1 point on a share nine times in ten, but another choice of orbitals often changes a share by 10 to 60% of itself, and typically moves a centre by 0.1 eV, or by 0.3 for an early metal's d and 0.7 for a metal's p."}, "notes": ["Our DFT code projects the states on free atoms' orbitals, made orthogonal by Löwdin's method, and our own script averages over energy, so counts and shares are approximate.", "A shell's centre is the mean energy of the middle 80% of its filled states, over all its element's atoms, and its marks are the means around their 10% and 90% points. Its count includes its share of the bonds, so a formally empty shell has one too.", "Energies are from the Fermi level, and states are counted down to −12 eV, or −17 for Si 3p. A shell may have gaps between its marks, so its centre is a mean and needn't be a level. Weight in a distant band can pull a mark far out, and the centre too.", "Densities of states are of both spins, and are converged to about 5%, except beside narrow peaks and in dips. Those at the Fermi level are averaged over about 0.1 eV, so beside a steep edge they take in its tail.", "The rest of the states lies in shells that aren't named, such as most elements' outer s, or in no orbital, as between the atoms. Most metals' empty p shells aren't projected on, so their neighbours' counts and shares take in part of that weight."], "structure": {"cell": {"a": 3.695, "c": 23.415}, "sites": [["Ni", "6c", 0, 0, 0.1009], ["Cu", "3a", 0, 0, 0], ["Si", "6c", 0, 0, 0.199], ["Si", "6c", 0, 0, 0.3933]], "relaxed_in": "r²SCAN", "starting_structure": "a calculated one from the Alexandria database"}, "values": {"filled_shells": {"Ni 3d": {"electrons_per_atom": 8.9, "centre_eV": -3.39, "lower_mark_eV": -5.3, "upper_mark_eV": -1.8}, "Cu 3d": {"electrons_per_atom": 9.7, "centre_eV": -3.62, "lower_mark_eV": -4.8, "upper_mark_eV": -2.4}, "Si 3p": {"electrons_per_atom": 2.9, "centre_eV": -4.49, "lower_mark_eV": -9.3, "upper_mark_eV": -1.1}}, "states_at_the_fermi_level_per_eV_per_atom": 0.23, "mean_states_per_eV_per_atom_in_ranges_from_the_fermi_level": {"−1.5 to 0 eV": 0.34, "−0.3 to 0 eV": 0.24, "0 to 0.3 eV": 0.23, "0 to 1.5 eV": 0.23}, "shares_at_the_fermi_level_percent": {"Si 3p": 54, "Ni 3d": 23, "Cu 3d": 7, "the rest": 16}, "states_at_the_fermi_level_per_eV_per_atom_of_its_element": {"Ni 3d": 0.19, "Cu 3d": 0.11, "Si 3p": 0.22}}, "ground_state": {"method": "r²SCAN", "program": "our DFT code", "energy_above_hull_meV_per_atom": 31, "magnetic_order": "none"}, "notes_on_the_results": {"notes": ["Within 1.5 eV of the Fermi level the density of states, per eV and atom and averaged over about 0.1 eV, is highest (0.53) at the lower end of that range. Within 1.5 eV of the Fermi level it is lowest (0.17) at +0.65 eV."]}, "run_times": {"this_property": ["Our DFT code, r²SCAN single point with density of states (7 atoms, 11×11×11 k-mesh, 21×21×21 k-mesh for the density of states): 23 s on 16 vCPUs (AMD EPYC)."]}}